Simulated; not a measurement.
{"formula": "CrFe2Pd8", "space_group": "C2/m", "property": "plasma frequency and Fermi velocity", "method": {"name": "r²SCAN", "program": "The DFT code and BoltzTraP2 26.3.1", "known_error": "In our tests on 28 metals, its plasma frequencies missed the measured ones by 13% in the median and were mostly too high, most of all in the magnets Fe and FeSn, at 1.7 and 2.6 times the measured."}, "notes": ["BoltzTraP2 interpolated the bands from 2974 irreducible k-points. The sums over the Fermi surface are at 300 K, without spin–orbit coupling. The plasma frequency is Drude's, unscreened. All electrons are taken to have one mean free path λ, which isn't calculated. Correlations that make electrons heavier are left out.", "These are the figures of the magnetic order that is given, and can change much with that order.", "The remaining notes are on the crystal's structure and ground state.", "r²SCAN puts the magnetic metals Cr, Fe and Co too low in energy beside many of their compounds, so one that has been made can seem unstable, most of all where that element is among its competing phases.", "r²SCAN can give a metal moments that are too large, or that the real one lacks, and can choose the wrong order."], "values": {"plasma_frequency_eV": 3.55, "rms_fermi_velocity_1e5_m_per_s": 3.69, "resistivity_times_mean_free_path_1e-16_ohm_m2": 18.8, "lowest_plasma_frequency_eV": 3.17, "highest_plasma_frequency_eV": 4.01, "resistivity_times_mean_free_path_along_best_axis_1e-16_ohm_m2": 15.4, "resistivity_times_mean_free_path_along_worst_axis_1e-16_ohm_m2": 21.4, "spin_polarisation_of_current_percent": 47}, "structure": {"cell": {"a": 13.769, "b": 3.936, "c": 6.164, "beta": 106.98}, "sites": [["Cr", "2a", 0, 0, 0], ["Fe", "4i", 0.277, 0, 0.349], ["Pd", "4i", 0.0996, 0, 0.4603], ["Pd", "4i", 0.1802, 0, 0.918], ["Pd", "4i", 0.3538, 0, 0.7947], ["Pd", "4i", 0.4557, 0, 0.2673]], "relaxed_in": "r²SCAN", "starting_structure": "a calculated one from the Alexandria database"}, "ground_state": {"method": "r²SCAN", "program": "dft", "energy_above_hull_meV_per_atom": 6, "magnetic_order": "ferrimagnetic"}, "notes_on_the_results": {"notes": ["The plasma frequency is 4.01 eV at 27° from [101], 3.41 at 16° from [10−1] and 3.17 along b, with a root mean square of 3.55.", "The resistivity times λ is 15.4 × 10⁻¹⁶ Ω m² at 26° from [101], 20.6 along b and 21.4 at 17° from [10−1], with a harmonic mean of 18.8.", "The mean plasma frequency is 3.04 eV for the majority spin and 1.83 eV for the minority spin, which add in squares. In these sums the two spins have 0.11 and 0.40 states per eV and atom, with root-mean-square velocities of 6.80 and 2.15 × 10⁵ m/s. With one relaxation time, the current's spin polarisation is 47%, in favour of the majority spin."]}, "run_times": {"this_property": ["r²SCAN single point with band energies, 16 runs (11 atoms, 600 k-points, spin-polarised): from 26 s (bands at 316 k-points) to 59 s (bands at 315 k-points) on 16 vCPUs (AMD EPYC), summing to 12 min.", "BoltzTraP2, band interpolation and Boltzmann transport, 4 runs (11 atoms): from 14 s (14 bands, 128 irreducible k-points) to 92 s (15 bands, 2,974 irreducible k-points) on 4 vCPUs (AMD EPYC), summing to 2.6 min.", "Together these used 3.3 vCPU-hours."]}}